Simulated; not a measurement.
{"title": "Cl₂ breaking the Ge–Ge back bond of (*Ge)₂(*GeH)GeH, on Ge(100)-(2×1), with one H on each dimer atom", "sort": "cleavage of a back bond", "process": "chemical etching, by neutral molecules or atoms in a vacuum, with no ions, light or solvent", "equation": "(*Ge)₂(*GeH)GeH + Cl₂(g) → (*Ge)(*GeH)GeHCl + *GeCl", "notation": "A star marks an atom that is bound to the rest of the solid, a dot a dangling bond, and (g) one molecule or atom in the gas.", "surface": "Ge(100)-(2×1), with one H on each dimer atom.", "molecules": ["Cl₂, chlorine"], "series": [{"series": "A molecule breaks one of a surface atom's bonds (the proton's relay: none; the surface: Ge(100)-(2×1), with one H on each dimer atom; the site: 1; the bond: to *Ge (a back bond); the atom's end groups: H; the atom's bonds to the solid: 3)", "what_changes": "the etchant", "here": "Cl₂"}, {"series": "A molecule breaks one of a surface atom's bonds (the etchant: Cl₂; the proton's relay: none; the surface: Ge(100)-(2×1), with one H on each dimer atom; the site: 1; the atom's end groups: H; the atom's bonds to the solid: 3; the kind of bond: one to the solid)", "what_changes": "the bond", "here": "to *Ge (a back bond)"}, {"series": "A molecule breaks one of a surface atom's bonds (the etchant: Cl₂; the proton's relay: none; the surface: Ge(100)-(2×1), with one H on each dimer atom; the site: 1; the bond: to *Ge (a back bond); the atom's bonds to the solid: 3)", "what_changes": "the atom's end groups", "here": "H"}, {"series": "A molecule breaks one of a surface atom's bonds (the etchant: Cl₂; the proton's relay: none; the atom's end groups: H; the atom's bonds to the solid: 3; the kind of bond: one to the solid)", "what_changes": "the surface and its site, and where an atom has unlike bonds the one that breaks", "here": "Ge(100)-(2×1), with one H on each dimer atom; site 1; (*Ge)₂(*GeH)GeH; bond to *Ge (a back bond)"}], "method": {"slab": "The slab was cut from the bulk crystal, with 7 atomic layers and an H-capped back. The lowest 2 layers and their H are held. For this record DFT relaxed all but the 32 held atoms of the slab's 80 (Ge₅₆H₂₄), in a periodic cell of 11.31 by 11.31 Å at 90° (1.28 nm²) that is 25 Å high. The cell's sides and the held atoms' places were set beforehand, with our DFT code, another plane-wave PAW code.", "dft": "Plane-wave PAW DFT in VASP 6.6.1, with a cutoff of 500 eV, a 2×2 mesh of k-points shifted from Γ by 0.5 and 0.5 of a step, Gaussian smearing of 0.01 eV and a dipole correction. Each gas is one molecule in a box, at the same cutoff. The PAW datasets are VASP's Cl_h, Ge_GW, Ge_d and H_GW, whose projectors are applied in real space on slabs. Of an element's two, the one with the d shell as valence is for its atoms in the bonds that the search named, those that leave, those bound to N, O or F before the step, and a gas's. Structures were converged on r²SCAN+rVV10's own forces, to 0.03 eV/Å unless a doubt says otherwise, by our optimiser, in which a learned potential only chooses the next point. Each energy is then a single point from a fresh start, with its total moment held at a whole number. Where a closed shell on a slab had orbitals that polarise easily, or a narrow gap, a start with opposed moments was tried too, and a triplet if that won, if the gap was narrow or, in r²SCAN+rVV10, if one atom had filled and empty levels close together. A molecule with a small gap was tried at other total moments. Other methods began from r²SCAN+rVV10's moments, and on a slab kept an open shell's total. The lowest state is given, and that search can miss a lower one. The values in HSE06-D3(BJ), rev-vdW-DF2 and RPBE are such single points on r²SCAN+rVV10's structures, and not those methods' own minima or saddles. RPBE has no dispersion term, so can put a state that dispersion binds, as it does a large adsorbed molecule, far too high. Short launches in RPBE start each run, seed its spins, and print the charges of r²SCAN+rVV10's orbitals, which they then hold still. Their energies and forces, of which VASP can warn, aren't used. HSE06's exact exchange is on VASP's coarser grid (PRECFOCK = Fast), which by an estimate puts about 1% of such cases off by 0.02 to 0.05 eV, or over 10% of a small value.", "search": "Paths were searched with the potential PET-MAD (PET-MAD-S 1.6, learned from r²SCAN without spin), with D3(BJ) added. From 2 choices of reacting atoms it relaxed 80 poses with the bonds half made, tried to climb from 8 of them to saddles, and drove the bonds from 26 other starts, and found 0 paths. One of the lowest paths was then tried in DFT. A path, or another reaction altogether, may exist. Beside those counts, a second search from 25 new starts, with another learned potential, offered DFT one further path. Paths that begin after some other reaction were refused. That was so for 5 of the first search's tries, so another reaction may come first. Products with no other broken bond were also sought from every side of the bond. In a further try DFT started again from 1 saddle of earlier searches, with the product at any like bond now counting. Of 1 start, none gave the step's new bonds with no other change, and 1 took the etchant to another atom or bond. The adsorbed complex was relaxed from a minimum that this try or an earlier search had met.", "zero_point_terms": "They are harmonic, from the vibrations of 12 atoms at and around the reacting bonds, with all the others held. DFT's are from central differences of 0.03 Å, which soften the turning of an X–H, so that a free H₂'s or HF's reads up to about 200i cm⁻¹. "}, "known_errors": ["Where 17 saddles from the same search were set against experiments, mostly for small molecules on silicon and metals, r²SCAN+rVV10's energy from the gas was off by 0.38 eV on average (70% of their mean size), and too low in 16. Against seven measured activation energies of eliminations from silanes, halodisilanes and germanes in the gas, r²SCAN+rVV10 with zero-point terms was off by 0.18 eV on average (8%), and missed our mark on the changes between like reactions (0.28 eV off, or about 100% of their mean size). On those molecules ωB97M-V (7%) and CCSD(T) (5%) met our marks. The highest step of one atom's removal didn't predict the measured activation energies of eight whole etches of Si and SiO₂, and missed our mark. Three of those, all by halogens or their atoms, had a stage for which no path to a stable product was found, and the other five were off by 0.8 eV on average (about 80%). These checks, and any counts of repeated searches, are from calculations in our DFT code, another code. The quickest 26 of 28 steps that were searched afresh in both codes had the same sort of outcome, though in one a search found only a part of the path. Their r²SCAN+rVV10 barriers and other energies differed by a mean 0.018 eV (under 2%), and by at most 0.05 eV but for two reaction energies (0.13 and 0.28 eV), whose searches probably found different products. The other 2 weren't compared.", "In a random 44 steps with a whole barrier, a harder search from another seed moved that by a mean 0.04 eV (3%), and lowered no highest saddle by over 0.05 eV, but in two it found only a barrier 0.3 or 0.5 eV (5 or 48%) higher. Of eight with a partial or stray path, it lowered one by 1.05 eV (75% of those barriers' mean). Of 11 with no barrier, it gave a saddle in one. ", "Energies are electronic ones, extrapolated to no smearing, with no zero-point, thermal or entropy terms and no spin–orbit coupling. They hold for this slab and coverage, and the slab's size wasn't varied for this case."], "doubts": ["In this step both of the molecule's halves form new bonds. A step in which one atom is taken and the rest escapes as a radical wasn't searched, and may be easier."], "reacting_bonds": {"mechanism_searched": "The reacting Ge atom gains Cl, and the Ge atom from which it parts gains Cl.", "where_the_product's_search_began": "directly", "bonds_to_form": ["Ge49–Cl81", "Ge42–Cl82"], "bonds_to_break": ["Cl81–Cl82", "Ge49–Ge42"]}, "outcome": "No path for this step was found, so the barrier is unknown. The search ended thus: “A fragment took another site first.” The product is the lowest that a separate search with the potential found, relaxed by DFT.", "values": [{"quantity": "barrier", "definition": "No path was found.", "eV": null}, {"quantity": "adsorption energy", "definition": "The energy of the adsorbed complex less that of the reactants apart. It's negative where the gas binds, before it reacts. Only places near the reacting sites were searched.", "eV": {"r²SCAN+rVV10": -0.31, "HSE06-D3(BJ)": -0.29, "rev-vdW-DF2": -0.37, "RPBE": 0.06}, "agreement": "The slab's 3 methods with dispersion agree on the sign, and span 0.08 eV, or 26% of r²SCAN+rVV10's value. RPBE, without dispersion, has the opposite sign to r²SCAN+rVV10.", "zero_point_term_to_add_eV": {"r²SCAN+rVV10": 0.02}}, {"quantity": "reaction energy", "definition": "The energy of the surface after the step less that of the reactants apart. It's negative where the step releases energy.", "eV": {"r²SCAN+rVV10": -1.85, "HSE06-D3(BJ)": -1.74, "rev-vdW-DF2": -1.78, "RPBE": -1.0}, "agreement": "The slab's 3 methods with dispersion agree on the sign, and span 0.11 eV, or 6% of r²SCAN+rVV10's value. RPBE, without dispersion, has the same sign as r²SCAN+rVV10.", "zero_point_term_to_add_eV": {"r²SCAN+rVV10": 0.02}}], "states": {"about": "All of these are r²SCAN+rVV10's, unless a key names another method. An atom's number is its place in the cell, and a bonded neighbour is any atom within about 1.3 times the sum of the covalent radii, which at a saddle can be a mere contact. Energies count from the surface before the step, with any arriving gas far away. Stiff vibrations are the harmonic ones above 1300 cm⁻¹, of the atoms around the reacting bonds alone. A slab's gap and edges are those of the whole thin slab at its k-points, surface states and underside included, so they aren't the material's own. Those points omit Γ, so they can overstate even the slab's gap, and serve only to compare states. Where a molecule has no bound empty level, its LUMO is a state of its box. The dipole is the whole cell's, and is positive where its positive end is on top. Bader's charges are left out where their basins were doubtful, and on a slab with covalent bonds between like atoms, where their signs can mislead. Hirshfeld's are on another scale, and are usually several times smaller. ", "in_order": [{"state": "the surface before the step", "is": "a minimum", "lengths_Å": {"Ge49–Ge42": 2.45}, "stiff_vibrations_per_cm": [2051, 2074, 2078], "bonded_neighbours_Å": {"Ge42": "Ge37 2.44, Ge49 2.45, Ge50 2.45, Ge34 2.48", "Ge49": "H73 1.54, Ge41 2.45, Ge42 2.45, Ge52 2.50"}, "hirshfeld_charges_e": {"Ge42": 0.0, "Ge49": 0.06}, "gap_eV": {"r²SCAN+rVV10": 1.38, "HSE06-D3(BJ)": 1.75}, "band_edges_from_the_vacuum_eV": {"r²SCAN+rVV10": {"highest_filled": -4.93, "lowest_empty": -3.54}, "HSE06-D3(BJ)": {"highest_filled": -5.11, "lowest_empty": -3.36}}, "dipole_e_Å": -0.02}, {"state": "the arriving gas", "is": "a molecule of Cl₂", "lengths_Å": {"Cl81–Cl82": 1.99}, "bonded_neighbours_Å": {"Cl81": "Cl82 1.99", "Cl82": "Cl81 1.99"}, "hirshfeld_charges_e": {"Cl81": 0.0, "Cl82": 0.0}, "homo_lumo_gap_eV": {"r²SCAN+rVV10": 3.5, "HSE06-D3(BJ)": 4.8}}, {"state": "the adsorbed complex", "is": "a minimum off the path, the lowest that was found with the gas whole, which may lie at another site", "energy_eV": -0.31, "lengths_Å": {"Cl81–Cl82": 2.08, "Cl82–H75": 1.95, "Cl82–Ge51": 3.19}, "stiff_vibrations_per_cm": [2077, 2084, 2106], "bonded_neighbours_Å": {"Ge51": "H75 1.59, Ge43 2.44, Ge44 2.45, Ge56 2.50", "H75": "Ge51 1.59", "Cl81": "Cl82 2.08", "Cl82": "Cl81 2.08"}, "hirshfeld_charges_e": {"Ge51": 0.06, "H75": -0.06, "Cl81": -0.06, "Cl82": 0.02}, "gap_eV": {"r²SCAN+rVV10": 1.01, "HSE06-D3(BJ)": 1.52}, "dipole_e_Å": -0.26}, {"state": "the surface after the step", "is": "a minimum", "energy_eV": -1.85, "lengths_Å": {"Ge49–Cl81": 2.2, "Ge42–Cl82": 2.26, "Cl81–Cl82": 3.2, "Ge49–Ge42": 4.0}, "stiff_vibrations_per_cm": [2024, 2077, 2109], "bonded_neighbours_Å": {"Ge42": "Cl82 2.26, Ge34 2.43, Ge50 2.44, Ge37 2.51", "Ge49": "H73 1.55, Cl81 2.20, Ge52 2.44, Ge41 2.58", "Cl81": "Ge49 2.20", "Cl82": "Ge42 2.26"}, "hirshfeld_charges_e": {"Ge42": 0.1, "Ge49": 0.16, "Cl81": -0.16, "Cl82": -0.11}, "gap_eV": {"r²SCAN+rVV10": 1.37, "HSE06-D3(BJ)": 1.74}, "band_edges_from_the_vacuum_eV": {"r²SCAN+rVV10": {"highest_filled": -5.36, "lowest_empty": -3.99}, "HSE06-D3(BJ)": {"highest_filled": -5.55, "lowest_empty": -3.81}}, "dipole_e_Å": -0.31}]}, "structures": {"about": "Positions in Å of the reacting groups and the atoms that hold them, with the vacuum along +z. The minima and saddles are r²SCAN+rVV10's. The slab is periodic in its plane, so two bonded atoms may be printed a cell apart.", "the surface before the step": "Ge34 5.66 8.48 12.73; Ge37 8.48 5.66 12.46; Ge41 4.33 4.16 14.02; Ge42 7.15 6.99 14.02; Ge49 6.19 5.13 15.28; Ge50 9.02 7.95 15.28; Ge52 7.96 3.36 15.28; H73 5.81 5.51 16.73", "the surface after the step": "Ge34 5.66 8.65 12.54; Ge37 8.34 5.61 12.59; Ge41 4.47 4.09 14.23; Ge42 7.12 7.33 13.97; Ge49 6.25 4.05 16.11; Ge50 9.03 8.01 15.32; Ge52 8.25 2.89 15.33; H73 5.54 3.13 17.13; Cl81 7.12 5.53 17.49; Cl82 5.34 7.09 15.35"}, "run_times": ["search for the step's paths with the learned potential PET-MAD and D3(BJ), 2 runs (82 atoms): 1,416 to 5,974 s each on 16 vCPUs (AMD EPYC).", "starts for a second search with the learned potential PET-MAD and D3(BJ), 2 runs (82 atoms): 148 to 295 s each on 8 vCPUs (AMD EPYC).", "searches for saddles and their ends with a learned potential, and not DFT, 2 runs (82 atoms): 92 to 132 s each on one shared H100.", "single points on a second search's paths with the learned potential PET-MAD and D3(BJ), 2 runs (82 atoms): 24 to 34 s each on 4 vCPUs (AMD EPYC).", "r²SCAN+rVV10 relaxation in VASP, with the learned potential PET-MAD choosing the steps, 9 runs (80 to 82 atoms): 279 to 688 s each on 32 vCPUs (AMD EPYC, Intel Xeon).", "r²SCAN+rVV10 single point in VASP, after a rough start in RPBE, 15 runs (80 to 82 atoms): 227 to 4,341 s each on 32 vCPUs (AMD EPYC, Intel Xeon).", "r²SCAN+rVV10 relaxation of a molecule in VASP, with the learned potential PET-MAD choosing the steps (2 atoms): 92 s on 8 vCPUs (AMD EPYC).", "r²SCAN+rVV10 single point of a molecule in VASP, after a rough start in RPBE (2 atoms): 130 s on 8 vCPUs (AMD EPYC).", "r²SCAN+rVV10 search for saddles and their ends in VASP, with the learned potential PET-MAD choosing the steps, 3 runs (82 atoms): 7,218 to 67,904 s each on 32 vCPUs (AMD EPYC, Intel Xeon).", "search for the lowest product with the learned potential PET-MAD and D3(BJ) (82 atoms): 151 s on 16 vCPUs (Intel Xeon).", "rev-vdW-DF2 single point of a molecule in VASP, after a rough start in RPBE (2 atoms): 137 s on 8 vCPUs (AMD EPYC).", "RPBE single point of a molecule in VASP, after a rough start in RPBE (2 atoms): 50 s on 8 vCPUs (AMD EPYC).", "HSE06-D3(BJ) single point of a molecule in VASP, after a rough start in RPBE (2 atoms): 31 s on 8 vCPUs (AMD EPYC).", "rev-vdW-DF2 single point in VASP, after a rough start in RPBE, 6 runs (80 to 82 atoms): 167 to 671 s each on 16 vCPUs (AMD EPYC).", "RPBE single point in VASP, after a rough start in RPBE, 6 runs (80 to 82 atoms): 113 to 296 s each on 16 vCPUs (AMD EPYC, Intel Xeon).", "HSE06-D3(BJ) single point in VASP, after a rough start in RPBE, 8 runs (80 to 82 atoms): 655 to 9,327 s each on 32 vCPUs (AMD EPYC, Intel Xeon).", "r²SCAN+rVV10 force constants by finite differences in VASP, 8 runs (80 to 82 atoms): 4,654 to 9,501 s each on 32 vCPUs (AMD EPYC, Intel Xeon).", "r²SCAN+rVV10 force constants by finite differences in VASP (2 atoms): 271 s on 8 vCPUs (AMD EPYC).", "rev-vdW-DF2 single point in VASP, after a rough start in RPBE, 2 runs (82 atoms): 387 to 2,190 s each on 32 vCPUs (AMD EPYC, Intel Xeon).", "RPBE single point in VASP, after a rough start in RPBE, 2 runs (82 atoms): 328 to 1,667 s each on 32 vCPUs (AMD EPYC).", "search for open lines to the bond with the learned potential PET-MAD and D3(BJ) (82 atoms): 273 s on 16 vCPUs (Intel Xeon).", "r²SCAN+rVV10 search for a direct attack in VASP, with the learned potential PET-MAD choosing the steps (82 atoms): 3,341 s on 32 vCPUs (AMD EPYC).", "search for an intact product with the learned potential PET-MAD and D3(BJ) (82 atoms): 221 s on 16 vCPUs (Intel Xeon)."]}